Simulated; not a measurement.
{"formula": "BiSiSe3", "space_group": "R-3", "property": "point defect", "of": {"defect": "Se vacancy"}, "method": {"name": "DD-RSH-CAM supercell at one k-point, with the atoms held where r²SCAN+rVV10 left them after a search in PBEsol, and corrected for its size", "program": "VASP 6.6.1, with our DFT code for the band gap and the permittivities, and pydefect 0.10.1 for the correction", "known_error": "Seven anion vacancies' levels were 0.2 eV from measured ones on average."}, "notes": ["Charges from +2 to −4 were calculated, in a supercell of 50 atoms whose images lie 10.4 Å apart. There, at one mean-value k-point, away from Γ, VASP relaxed 13 defect structures with PBEsol, and then, with r²SCAN+rVV10, the best at each charge that the defect held. A relaxation stops, often at its first step in the second functional, once it is predicted to gain under 4 meV more in the first or 8 meV in the second, and that gain is counted. One that runs out of steps may have up to 50 meV left. The size correction (after Kumagai and Oba) uses a static permittivity of 7 to 29 by axis.", "VASP then ran DD-RSH-CAM on six of the defect's structures and on the perfect cell, with the atoms held. Those are the states that were stable in r²SCAN or might become so, and the hybrid hasn't tested any other charge. The valence-band top is the perfect cell's highest level, moved by r²SCAN's step from its k-point to the true top, and the gap of 1.4 eV is DD-RSH-CAM's by our DFT code. These values leave out spin–orbit coupling, which narrows the ground state's gap by 0.52 eV. DD-RSH-CAM's share of exact exchange falls from 100% at short range to 10% at long range, which is the inverse of the crystal's electronic permittivity, and is half way between at 0.4 Å.", "The remaining notes are on the crystal's structure and ground state.", "The ground state's two gaps alone don't show whether spin–orbit coupling has inverted the bands.", "Without spin–orbit coupling, the gap in r²SCAN+rVV10 of a compound of Pb, Bi or Po can be far wider than the real one, as it is in PbTe and Bi₂Te₃.", "With spin–orbit coupling a gap in r²SCAN+rVV10 is usually too narrow, unless the bands are inverted, so it needn't be nearer the real one than the gap without."], "caution": "Some of these results are doubtful; see the notes after them.", "structure": {"cell": {"a": 6.797, "c": 20.546}, "sites": [["Bi", "6c", 0, 0, 0.1671], ["Si", "6c", 0, 0, 0.4442], ["Se", "18f", 0.0018, 0.3207, 0.5908]], "relaxed_in": "r²SCAN+rVV10", "starting_structure": "a guess, made by putting other elements into another crystal's structure, and relaxing or resizing it with learned potentials"}, "values": {"host_band_gap_eV": 1.39}, "ground_state": {"method": "r²SCAN+rVV10", "program": "our DFT code", "energy_above_hull_meV_per_atom": 0, "magnetic_order": "none"}, "notes_on_the_results": {"notes": ["As the Fermi level rises through the gap, the defect's charge seems to go from +2 to 0, then −2. (+2/0) isn't settled, and came out 0.37 eV above the valence-band top and 1.02 eV below the conduction-band bottom. It takes more than one electron at once (negative U), and there the charge +1 lies 0.11 eV higher. (0/−2) isn't settled: at a charge of −1, its hole might trap itself in so polar a crystal, and no distortion that would trap it was calculated. Whatever that state's energy, the charges 0 and −2 cross 0.89 eV above the valence-band top and 0.50 eV below the conduction-band bottom. The charge of 0 may not be stable at all, since the state at a charge of −1 may lie lower.", "Counting from the valence-band top, the study from r²SCAN+rVV10's energies, in HSE06's gap of 1.3 eV, has (+2/+1) at 0.08 eV; (+1/0) at 0.08 eV; (0/−2) unsettled at 0.75 eV. That puts (+2/+1) 1.22 eV and (+1/0) 1.22 eV below HSE06's conduction-band bottom.", "At a charge of 0, its nearest Si (at first 2.29 Å away) moves about 0.4 Å inwards. At a charge of −2, its nearest Si (at first 2.29 Å away) moves about 0.3 Å inwards. At a charge of +2, its nearest Si (at first 2.29 Å away) moves about 0.8 Å outwards, and one Se and one Si have formed a bond of 2.50 Å."]}, "run_times": {"this_property": ["Our DFT code, r²SCAN DFPT permittivity and Born charges with their ground state (10 atoms, 98 k-points, further k-points of its own for the field's response): 57 s on 16 vCPUs (AMD EPYC).", "Our DFT code, RPA@r²SCAN dielectric matrix at one q-point with its ground state (10 atoms, 4 k-points, 1,143 empty bands, 150 eV screening cutoff): 22 s on 16 vCPUs (Intel Xeon).", "Our DFT code, DD-RSH-CAM single point (10 atoms, 4×4×4 k-mesh): 71 s on 16 vCPUs (Intel Xeon).", "Our DFT code, DD-RSH-CAM's screened stand-in single point with band energies (10 atoms, 4×4×4 k-mesh, bands at 1 k-point): 1.7 min on 16 vCPUs (Intel Xeon).", "Our DFT code, r²SCAN single point, 2 runs (10 atoms): 10 s (50 k-points) and 22 s (196 k-points) on 4 vCPUs (Intel Xeon).", "Our DFT code, r²SCAN single point with band energies, 2 runs (10 atoms, 50 k-points): 9 s (bands at 3 k-points) and 19 s (bands at 36 k-points) on 4 vCPUs.", "Our DFT code, HSE06 single point with band energies (10 atoms, 4×4×4 k-mesh, bands at 1 k-point): 2.0 min on 16 vCPUs (Intel Xeon).", "Our DFT code, r²SCAN single point with band energies (10 atoms, 81 k-points, bands at 4 k-points): 10 s on 4 vCPUs (Intel Xeon).", "Our DFT code, r²SCAN DFPT Γ-point phonons, permittivity and Born charges with their ground state (10 atoms, 98 k-points, further k-points of its own for the field's response): 97 s on 16 vCPUs (Intel Xeon).", "pydefect, finite-size charge corrections, 23 runs: 2 to 3 s each on 4 vCPUs, summing to 50 s.", "Its runs, timed or not, include those on the perfect crystal, and the semilocal search for the defect's structures."]}}